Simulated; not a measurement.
{"formula": "PbO", "space_group": "Pmn2_1", "property": "phonon spectrum", "method": {"name": "harmonic phonons by finite displacements in r²SCAN+rVV10", "program": "The DFT code for the forces and phonopy 4.13 for the interpolation, with our own scripts for the force constants and sums", "known_error": "In our tests of r²SCAN on insulators without moments, the highest optical frequency at Γ, without any longitudinal shift, was typically 1.3% from the measured one (91 crystals) and the entropy at 298 K 1.2% (62), with nine in ten within about 6 and 4%, but one soft polar mode was 30% too low."}, "notes": ["The force constants are from frozen waves at 10 distinct wavevectors, on a superlattice that is at least 9 Å across. 2 further waves were calculated apart, and the interpolation doesn't use them.", "The LO–TO splitting is from Born charges and ε∞ found by perturbation theory with r²SCAN.", "The optical frequencies at Γ are without the shift of the longitudinal modes.", "The sums over the modes are given whether or not the crystal survives to each temperature, and leave out anharmonicity and thermal expansion.", "An instability between the calculated wavevectors could be missed, as could a weak one to a uniform strain.", "The Debye temperature is that of a Debye spectrum with the same mean frequency, and can lie far from the usual one, which rests on the sound waves.", "The dispersion's lines are in the reciprocal axes of the conventional cell, and run from Γ up to the wave that doubles the primitive cell. A point with * is interpolated, which is least sure for the lowest branches, and can make a real mode imaginary. At ζ = 0 the longitudinal modes have their shift for that direction. On a superlattice under 10 Å across, a low mode with * can be off by half or more, as one was in our test of HfVGe. Here the interpolation may well make the lowest modes too soft.", "A negative frequency is an imaginary one.", "Wavevectors q are in the reciprocal axes of the conventional cell.", "The vibrations are calculated without spin–orbit coupling, which can shift them with such heavy atoms.", "The remaining notes are on the crystal's structure and ground state.", "The gap in r²SCAN+rVV10 is typically 20 to 30% too narrow, by our tests.", "With spin–orbit coupling a gap in r²SCAN+rVV10 is usually too narrow, so it needn't be nearer the real one than the gap without."], "caution": "Some of these results are doubtful; see the notes after them.", "structure": {"cell": {"a": 3.489, "b": 6.042, "c": 3.567}, "sites": [["Pb", "2a", 0, 0.2292, 0], ["O", "2a", 0, 0.8657, 0.0882]], "relaxed_in": "r²SCAN+rVV10", "starting_structure": "a calculated one from the Alexandria database"}, "values": {"has_imaginary_modes": false, "highest_frequency_cm-1": 535, "optical_frequencies_at_gamma_cm-1": [58, 66, 123, 158, 173, 295, 302, 418, 441], "highest_longitudinal_frequency_at_gamma_cm-1": 535, "frequencies_at_zone_boundary_cm-1": {"q = (0, 1/2, 0)": [15, 16, 35, 55, 64, 121, 158, 173, 293, 300, 421, 533], "q = (0, 1/2, 1/2)": [31, 31, 69, 69, 133, 133, 293, 293, 320, 320, 458, 458], "q = (0, 0, 1/2)": [31, 31, 74, 74, 130, 130, 290, 290, 319, 319, 452, 452], "q = (1/2, 0, 0)": [36, 36, 80, 80, 136, 136, 287, 287, 333, 333, 442, 442], "q = (1/2, 1/2, 0)": [36, 36, 76, 76, 139, 139, 288, 288, 333, 333, 449, 449], "q = (1/2, 0, 1/2)": [61, 61, 79, 79, 109, 109, 131, 131, 326, 326, 398, 398], "q = (1/2, 1/2, 1/2)": [70, 70, 81, 81, 107, 107, 138, 138, 320, 320, 421, 421]}, "dispersion_cm-1": {"(ζ, 0, 0)": {"ζ = 0": [0, 0, 0, 58, 66, 123, 173, 295, 302, 414, 418, 441], "ζ = 1/8*": [-34, -8, -4, 64, 77, 124, 175, 302, 315, 388, 429, 434], "ζ = 1/4*": [-13, 23, 27, 60, 106, 126, 194, 311, 336, 354, 431, 433], "ζ = 3/8*": [23, 44, 63, 77, 128, 131, 241, 304, 333, 343, 437, 440], "ζ = 1/2": [36, 36, 80, 80, 136, 136, 287, 287, 333, 333, 442, 442]}, "(0, ζ, 0)": {"ζ = 0": [0, 0, 0, 58, 66, 123, 158, 173, 295, 302, 418, 535], "ζ = 1/8*": [5, 6, 13, 58, 66, 123, 158, 173, 295, 302, 418, 535], "ζ = 1/4*": [10, 11, 24, 57, 65, 122, 158, 173, 294, 301, 420, 534], "ζ = 3/8*": [14, 15, 32, 56, 64, 122, 158, 173, 294, 300, 421, 534], "ζ = 1/2": [15, 16, 35, 55, 64, 121, 158, 173, 293, 300, 421, 533]}, "(0, 0, ζ)": {"ζ = 0": [0, 0, 0, 58, 66, 143, 158, 295, 302, 341, 441, 463], "ζ = 1/8*": [-27, 20, 42, 54, 76, 141, 186, 297, 309, 333, 439, 464], "ζ = 1/4*": [-22, 41, 45, 72, 97, 136, 239, 299, 314, 322, 439, 463], "ζ = 3/8*": [22, 36, 59, 82, 118, 134, 288, 294, 297, 329, 444, 459], "ζ = 1/2": [31, 31, 74, 74, 130, 130, 290, 290, 319, 319, 452, 452]}}, "density_of_states": {"bin_width_cm-1": 40, "percent_of_modes": [6, 24, 13, 8, 4, 2, 3, 12, 10, 0, 11, 5, 1, 0]}, "mean_frequency_cm-1": 205, "mean_frequency_by_element_cm-1": {"Pb": 88, "O": 321}, "debye_temperature_of_the_mean_frequency_K": 392, "widest_gap_cm-1": 0, "zero_point_energy_meV_per_atom": 38.0, "vibrational_free_energy_meV_per_atom": {"50 K": 37, "100 K": 31, "200 K": 10, "298 K": -22, "600 K": -159, "1000 K": -399}, "vibrational_entropy_J_per_K_mol_atoms": {"50 K": 6.6, "100 K": 14.4, "200 K": 26.3, "298 K": 34.8, "600 K": 51.2, "1000 K": 63.7}, "isochoric_heat_capacity_J_per_K_mol_atoms": {"50 K": 8.7, "100 K": 14.1, "200 K": 20.0, "298 K": 22.3, "600 K": 24.2, "1000 K": 24.7}, "isochoric_specific_heat_at_298_K_J_per_g_K": 0.2, "mean_on_site_force_constant_N_per_m": {"Pb": 137, "O": 108}, "rms_displacement_along_one_axis_at_298_K_Å": null, "rms_displacement_along_one_axis_at_0_K_Å": null, "rms_displacement_by_axis_at_298_K_Å": null}, "measured": ["Measured on PbO (red, tetragonal, P4/nmm): heat capacity 45.81 J/(mol K) (298 K).", "Measured on PbO (litharge, P4/nmm): heat capacity 45.8 J/(mol K) (298.15 K).", "Measured on PbO (red, P4/nmm): heat capacity 10.94 cal/(mol K) (298 K).", "Measured on PbO (phase not stated): standard entropy 66.5 J/(mol K) (298 K).", "Measured on PbO (phase not stated): standard entropy 69.45 J/(mol K), or 34.73 J/(K·mol of atoms) (298 K).", "Measured on PbO (phase not stated): standard entropy 69.45 J/(mol K) (298 K)."], "ground_state": {"method": "r²SCAN+rVV10", "program": "dft", "energy_above_hull_meV_per_atom": 35, "magnetic_order": "none"}, "notes_on_the_results": {"notes": ["No mode is imaginary at the wavevectors that were calculated. Between them the interpolation dips to 37i cm⁻¹ in a few modes, which is probably its own error. Calculated directly at q = (1/6, 0, 0), where it gave 37i, the lowest mode is 20 cm⁻¹. At its other dips, calculated directly, the lowest mode is 13 cm⁻¹ at q = (0, 0, 1/5) and 16 cm⁻¹ at q = (0, 1/3, 1/6).", "The zone's boundary is listed only where a wave doubles the cell. The softest mode there has 92% of its kinetic energy on Pb, and moves the atoms mostly along a.", "The spectrum has no gap wider than 6 cm⁻¹.", "The displacements are unsettled and may be far off, and the sums at 50 to 200 K are less sure than the rest, since they rest on the longest waves, which the interpolation makes too soft.", "The remaining notes are on the crystal's structure and ground state.", "The crystal lies 35 meV per atom above another structure of this formula, a measured one (COD 9012701) in space group P4/nmm."]}, "run_times": {"this_property": ["r²SCAN+rVV10 single point, 12 runs (4 atoms): from 9 s (280 k-points) to 53 s (512 k-points) on 4 vCPUs (Intel Xeon), summing to 5.6 min.", "r²SCAN+rVV10 single point, 51 runs: from 5 s (8 atoms, 256 k-points) to 65 s (24 atoms, 60 k-points) on 16 vCPUs, summing to 15 min.", "r²SCAN DFPT permittivity and Born charges with their ground state (4 atoms, 192 k-points, further k-points of its own for the field's response): 38 s on 4 vCPUs (Intel Xeon).", "phonopy, phonon spectrum and thermal properties from given force constants (4 atoms): 2 s on 4 vCPUs (AMD EPYC).", "phonopy, phonon density of states from given force constants (4 atoms): 2 s on 4 vCPUs (AMD EPYC).", "phonopy, phonon dispersion from given force constants (4 atoms): 2 s on 4 vCPUs (AMD EPYC).", "Together these used 4.4 vCPU-hours."]}}